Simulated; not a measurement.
{"formula": "YAuGa6", "space_group": "P4/mmm", "property": "plasma frequency and Fermi velocity", "method": {"name": "r²SCAN", "program": "The DFT code and BoltzTraP2 26.3.1", "known_error": "In our tests on 28 metals, its plasma frequencies missed the measured ones by 13% in the median and were mostly too high, most of all in the magnets Fe and FeSn, at 1.7 and 2.6 times the measured."}, "notes": ["BoltzTraP2 interpolated the bands from 2156 irreducible k-points. The sums over the Fermi surface are at 300 K, without spin–orbit coupling. The plasma frequency is Drude's, unscreened. All electrons are taken to have one mean free path λ, which isn't calculated. Correlations that make electrons heavier are left out."], "structure": {"cell": {"a": 4.463, "c": 7.675}, "sites": [["Y", "1a", 0, 0, 0], ["Au", "1b", 0, 0, 0.5], ["Ga", "2h", 0.5, 0.5, 0.1551], ["Ga", "4i", 0, 0.5, 0.3195]], "relaxed_in": "r²SCAN", "starting_structure": "a calculated one from the Alexandria database"}, "values": {"plasma_frequency_eV": 4.56, "rms_fermi_velocity_1e5_m_per_s": 9.11, "resistivity_times_mean_free_path_1e-16_ohm_m2": 22.9, "lowest_plasma_frequency_eV": 3.4, "highest_plasma_frequency_eV": 5.04, "resistivity_times_mean_free_path_along_best_axis_1e-16_ohm_m2": 19.0, "resistivity_times_mean_free_path_along_worst_axis_1e-16_ohm_m2": 38.7}, "ground_state": {"method": "r²SCAN", "program": "dft", "energy_above_hull_meV_per_atom": 48, "magnetic_order": "none"}, "notes_on_the_results": {"notes": ["The plasma frequency is 5.04 eV in the ab plane and 3.40 along c, with a root mean square of 4.56. On their own k-mesh, these sums have 0.18 states per eV and atom at the Fermi level.", "The resistivity times λ is 19.0 × 10⁻¹⁶ Ω m² in the ab plane and 38.7 along c, with a harmonic mean of 22.9."]}, "run_times": {"this_property": ["r²SCAN single point with band energies, 2 runs (8 atoms, 294 k-points): 11 s (bands at 147 k-points) and 14 s (bands at 60 k-points) on 4 vCPUs (AMD EPYC).", "r²SCAN single point with band energies, 7 runs (8 atoms, 294 k-points): from 8 s (bands at 324 k-points) to 33 s (bands at 2,156 k-points) on 16 vCPUs (AMD EPYC), summing to 95 s.", "BoltzTraP2, band interpolation and Boltzmann transport, 5 runs (8 atoms, 5 bands): from 7 s (60 irreducible k-points) to 44 s (2,156 irreducible k-points) on 4 vCPUs (AMD EPYC), summing to 92 s.", "Together these used 33 vCPU-minutes."]}}